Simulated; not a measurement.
{"formula": "Cs2KTaTe4", "space_group": "I-42m", "property": "refractive index and optical absorption", "method": {"name": "r²SCAN+rVV10 by independent particles, moved to HSE06's gap, without excitons, local fields, phonons or spin–orbit coupling", "program": "dft", "known_error": "In our tests on 54 crystals with direct gaps over 1.2 eV, it missed the refractive index measured below the gap by 3% on average, while Abbe numbers were about a quarter too high, and absorption near the edge was often only half the measured."}, "notes": ["If p, d or f levels of Te form a band edge, spin–orbit coupling mixes them, which can shrink the spread between polarisations.", "The onsets share the error of HSE06's gap. In our tests on 150 semiconductors to which it gave 1 to 4 eV, HSE06 missed the measured gap by 0.3 eV on average, and was up to about 1 eV too narrow in ionic ones.", "Coordinates of k are in the reciprocal axes of the conventional cell.", "The remaining notes are on the crystal's structure and ground state.", "The gap in r²SCAN+rVV10 is typically 20 to 30% too narrow, by our tests.", "With spin–orbit coupling a gap in r²SCAN+rVV10 is usually too narrow, so it needn't be nearer the real one than the gap without."], "caution": "Some of these results are doubtful; see the notes after them.", "structure": {"cell": {"a": 9.118, "c": 8.398}, "sites": [["Cs", "4c", 0, 0.5, 0], ["K", "2a", 0, 0, 0], ["Ta", "2b", 0, 0, 0.5], ["Te", "8i", 0.1657, 0.1657, 0.3189]], "relaxed_in": "r²SCAN+rVV10", "starting_structure": "a calculated one from the Open Quantum Materials Database"}, "values": {"refractive_index_at_long_wavelengths": 2.29, "electronic_permittivity": 5.26, "refractive_index_at_589_nm": 2.75, "refractive_index_at_589_nm_by_polarisation": {"across c": 2.81, "along c": 2.63}, "birefringence_at_long_wavelengths": 0.017, "birefringence_at_589_nm": 0.179, "abbe_number": null, "onset_of_direct_absorption_at_1_per_μm_eV": 2.09, "onset_above_band_gap_eV": 0.02, "onset_of_direct_absorption_at_10_per_μm_eV": 2.54, "direct_absorption_at_589_nm_per_μm": 1.3, "efficiency_of_an_ideal_solar_cell_0.5_μm_thick_by_direct_absorption_percent": 20.4}, "ground_state": {"method": "r²SCAN+rVV10", "program": "dft", "energy_above_hull_meV_per_atom": 46, "magnetic_order": "none"}, "notes_on_the_results": {"notes": ["Every transition is moved up by 0.44 eV, which makes the least direct gap 2.07 eV, as in HSE06. That is also its band gap.", "The transition across r²SCAN+rVV10's least direct gap, at the zone-boundary point k = (1, 0, 0), is allowed: its Kane energy 2|p|²/m is 1.30 eV, as a mean over polarisations (2.0 across c and 0.00 along c). That is summed over the 2 transitions within about 0.03 eV of the lowest.", "Some polarisation reaches 1 per μm at 2.08 eV, and at 2.30 eV all of them do, a spread of 0.22 eV. By axis, it is first reached at 2.08 eV across c and 2.30 eV along c.", "Up to 9 eV, the mean ε₂, smoothed by 0.1 eV, has peaks of 5.1 at 3.1 eV, 7.9 at 3.7 eV, 5.3 at 4.3 eV and 9.5 at 6.2 eV.", "Light of 589 nm lies above the direct gap, so the index there is the real part of a complex one, which we haven't tested and which can change fast with the wavelength. The mean index rises by 0.3165 from 656 to 486 nm, for an Abbe number of 5.5, which doesn't count, since the crystal absorbs at or near those wavelengths.", "Sunlight (AM1.5G) offers 13.1 mA/cm² above the band gap of 2.07 eV, of which a film 500 nm thick on a mirror, with no reflection at its front, absorbs 12.5. With only the radiative loss of a perfect absorber with that gap, a film's efficiency would be 20.4%.", "Spin–orbit coupling, which is left out, narrows the least direct gap by 0.16 eV, and may move the onsets by as much. The absorption at 589 nm could then be much stronger."]}, "run_times": {"this_property": ["HSE06 single point with band energies (8 atoms, 3×3×3 k-mesh, bands at 4 k-points): 19 s on 16 vCPUs (AMD EPYC).", "r²SCAN+rVV10 single point with independent-particle optics (8 atoms, 45 k-points, 115 bands, k·p interpolation between the k-points): 51 s on 4 vCPUs (AMD EPYC).", "r²SCAN+rVV10 single point with independent-particle optics (8 atoms, 45 k-points, 1 k-point for the optics, 24 empty bands): 15 s on 4 vCPUs (AMD EPYC).", "Together these used 9.5 vCPU-minutes."]}}